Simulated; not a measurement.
{"series": "Selective deposition: SiCl₄ [silicon tetrachloride], with no inhibitor, on two surfaces. The first is bare Si(100), with buckled dimers (p(2×2)), and the second is each member in turn", "what_changes": "the second surface", "about": "These values are gathered from the members' own records, and the series may have further members that aren't given here. A pair of members is compared in the methods that have both. The methods disagree on it if two put it in opposite orders, each by more than any stated margin, and it's otherwise too close to tell if one is within that margin. Signs are counted likewise. A percentage is null where the mean size is within the margin. Agreement between methods doesn't show that they're right.", "quantities": [{"quantity": "log₁₀ of the precursor's uptake on the first surface over that on the second, at 250 °C", "methods_and_checks": ["Plane-wave PAW DFT, on periodic slabs. Learned potentials quenched any glass and proposed the poses and paths, and r²SCAN+rVV10 refined the lowest, so it gives the structures, bond lengths and charges. The other functionals' energies are single points on those structures, with hybrids only where the slab has a gap. A lower pose or path may exist, and only a few sorts of first reaction were searched. Rates are by transition-state theory, with the precursor at 10 Pa, and some vibrations only estimated. They can't exceed the collisions, so methods that reach that limit agree whatever their barriers. The precursor's uptake is how often an empty site gains it for at least a second. Where the bound molecule stays that long, every collision is assumed to count, less any that a calculated saddle before that state turns back. Otherwise it's the collisions times the chance of its likeliest reaction that leaves its central atom there. It has a range where a product can fall back or carry that atom off, or where the whole molecule, if it ignored its neighbours, would fill most sites but leaves within a second, as the further step that uses that state up takes a second or no time. Where r²SCAN+rVV10 has a by-product leave within that second, its calculated exit is the further step, and gives no range. A method that gives a member such a range has no value for it, so the tallies leave it out, and can overstate the agreement. An H that splits off on a metal is assumed not to return. rev-vdW-DF2 and optB88-vdW are close kin, so their agreement shows little. A star marks what is bound to the surface, and ·H a molecule or ligand that has taken up a hydrogen. This method's transition states missed our check against measurements: r²SCAN+rVV10 put 18 of 19, mostly of small molecules on silicon and metals, lower against the gas than experiments do, and was off by 0.38 eV on average (76% of their mean size, or 3.7 decades in a rate at 250 °C), and rev-vdW-DF2 by 0.30 eV (59%). A second check judged r²SCAN+rVV10's mean errors by pass marks that we fixed beforehand. Its measurements are mostly of small molecules, and its desorptions mostly of weakly bound ones, near 200 K. The 55 free-energy barriers to desorption from metals were 22% off, mostly too high, which passes, but is no better than guessing one value for all (rev-vdW-DF2 was 30% off, mostly too low, and misses). Without Au and Ag r²SCAN+rVV10's error is 32%, which would miss. The 31 on bare oxides and graphite were 18% off, which passes (rev-vdW-DF2 was 29% off, and misses). The 20 prefactors of desorption were 1.5 decades off, mostly too high, which only just passes, but is no better than guessing one value for all. The 16 free-energy barriers to a first reaction on metals were 26% off, mostly too low, which misses (rev-vdW-DF2 was 26% off, mostly too low, and misses). The 14 free-energy barriers to a layer's decomposition on metals were 51% off, mostly too high, which misses, and is no better than guessing one value for all (rev-vdW-DF2 was 50% off, and misses). The worst was four times too high, in a perfect layer that left its fragments no free site, and 3 more layers gave no value. The 10 chances that a precursor reacts at a collision were 4.2 decades off, too high in 8, which misses, and is no better than guessing one value for all (rev-vdW-DF2 was 4.0 decades off, too high in 8, and misses). About half of those references are our estimates from the dose that saturates a face, whereas the calculation is for its best site. The 12 chances that H₂ or CH₄ reacts at a collision with a metal were 1.6 decades off, too high in 12, which passes (rev-vdW-DF2 was 1.0 decades off, too high in 10, and passes). The 43 full layers' densities were 27% off, which misses. On metals the outcome was right for 42 of 43 molecules that react on heating, and 18 of 27 that leave whole, which misses. Another 5 of its slowest cases hadn't ended. No rate was checked for a precursor of Mo, Ru or Hf, on a native oxide, or for any precursor on a layer. Such calculations failed our test of whether they predict a measured selectivity. A kinetic rule, which we fixed beforehand, turned their energies into a call of growth on one surface, on the other, or with no selectivity. It was right for 22 of 50 published cases (44%), where always saying “no selectivity” is right for 25. Of the 25 selective cases it got 6 and had 3 backwards, and it called 9 of the other 25 selective. Where all the functionals agreed it was right for 19 of 38. On 24 further cases it got 11, as does that same guess. This tests the slabs, the energies and that rule together, and says nothing of any one energy's accuracy. The simpler comparisons of rates that are given here weren't tested themselves, and neither they nor the methods' agreement should be read as a forecast of whether or where a film grows. Each surface is one small, ideal patch, which is taken to stay as it is. A rate is that of the most reactive site that was found, however scarce, so a face with few such sites can seem as reactive as one with many. Steps, grain boundaries, dirt, later reactions, the precursor's decomposition in the gas and the growth of nuclei are left out, so a ratio of first steps' rates isn't a film's selectivity."], "members": [{"member": "amorphous Al₂O₃ with 7.2 OH per nm²", "note": "By r²SCAN+rVV10, on bare Si the precursor is taken up by reacting (SiCl₄ → SiCl₃* + Cl* (one of its paths)), at about 10^0 s⁻¹. On bare Si that reaction may have an easier way than the one that is given, so the rate may be too low. On bare Si a reaction whose path wasn't found could be faster. On Al₂O₃ the precursor is taken up by reacting (O–H* + SiCl₄ → O–SiCl₃* + HCl), at about 10^3 s⁻¹. Its calculated uptake is at least tenfold faster on Al₂O₃ by all 4 methods. It's over 1 s⁻¹ on both by all 4 methods. Its binding on bare Si has these doubts. Scissions were searched for within a row of dimers. One across the trough between two rows is given only if a pose fell that way, and its top might be lower, as one molecule's was by 0.25 eV. Its reaction on bare Si has these doubts. Another proposed path, which might be lower, came to nothing in DFT. Its binding on Al₂O₃ has these doubts. One of the face's protons moved to, or well towards, another atom under the bound molecule. The binding includes that, and no barrier to it was searched for. Its reaction on Al₂O₃ has these doubts. Its path starts from a form in which the molecule has made a five-fold adduct. The one way there that DFT traced has a saddle above the rest of its path, at about -0.45 eV in r²SCAN+rVV10. The bound molecule lies behind that too, so it counts in the rate from the gas, but not in the barrier from there. Another way might be lower.", "r²SCAN+rVV10": -2.7, "rev-vdW-DF2": -1.1, "optB88-vdW": -1.8, "HSE06-D3(BJ)": -1.5}, {"member": "amorphous HfO₂ with 6.7 OH per nm²", "note": "By r²SCAN+rVV10, on bare Si the precursor is taken up by reacting (SiCl₄ → SiCl₃* + Cl* (one of its paths)), at about 10^0 s⁻¹. On bare Si that reaction may have an easier way than the one that is given, so the rate may be too low. On bare Si a reaction whose path wasn't found could be faster. On HfO₂ the precursor is taken up by reacting (O–H* + SiCl₄ → O–SiCl₃* + HCl), at about 10^3 s⁻¹. Its calculated uptake is at least tenfold faster on HfO₂ by r²SCAN+rVV10, optB88-vdW and HSE06-D3(BJ), but within tenfold on the two by rev-vdW-DF2. It's over 1 s⁻¹ on both by all 4 methods. Its binding on bare Si has these doubts. Scissions were searched for within a row of dimers. One across the trough between two rows is given only if a pose fell that way, and its top might be lower, as one molecule's was by 0.25 eV. Its reaction on bare Si has these doubts. Another proposed path, which might be lower, came to nothing in DFT. Its reaction on HfO₂ has these doubts. Another proposed path, which might be lower, came to nothing in DFT. Its path starts from a form in which the molecule has made a five-fold adduct. The one way there that DFT traced has a saddle above the rest of its path, at about -0.42 eV in r²SCAN+rVV10. The bound molecule lies behind that too, so it counts in the rate from the gas, but not in the barrier from there. Another way might be lower.", "r²SCAN+rVV10": -2.9, "rev-vdW-DF2": -0.8, "optB88-vdW": -1.4, "HSE06-D3(BJ)": -1.6}, {"member": "amorphous SiO₂ with 4.1 OH per nm²", "note": "By r²SCAN+rVV10, on bare Si the precursor is taken up by reacting (SiCl₄ → SiCl₃* + Cl* (one of its paths)), at about 10^0 s⁻¹. On bare Si that reaction may have an easier way than the one that is given, so the rate may be too low. On bare Si a reaction whose path wasn't found could be faster. On SiO₂ the precursor is taken up by reacting (O–H* + SiCl₄ → O–SiCl₃* + HCl), at very roughly 10^-5 s⁻¹. On SiO₂ the top is approximate, so the rate is rough. Its calculated uptake is at least tenfold faster on bare Si by all 4 methods. Its binding on bare Si has these doubts. Scissions were searched for within a row of dimers. One across the trough between two rows is given only if a pose fell that way, and its top might be lower, as one molecule's was by 0.25 eV. Its reaction on bare Si has these doubts. Another proposed path, which might be lower, came to nothing in DFT. Its reaction on SiO₂ has these doubts. Its top is a saddle that a separate search of ours found, and wasn't converged again here.", "r²SCAN+rVV10": 5.8, "rev-vdW-DF2": 7.3, "optB88-vdW": 6.8, "HSE06-D3(BJ)": 7.8}, {"member": "amorphous Si₂N₂O with 1.7 NH₂, 3.4 OH and 3.4 NH per nm²", "note": "By r²SCAN+rVV10, on bare Si the precursor is taken up by reacting (SiCl₄ → SiCl₃* + Cl* (one of its paths)), at about 10^0 s⁻¹. On bare Si that reaction may have an easier way than the one that is given, so the rate may be too low. On bare Si a reaction whose path wasn't found could be faster. On Si₂N₂O the precursor is taken up by reacting (O–H* + SiCl₄ → O–SiCl₃* + HCl), at about 10^-2 s⁻¹. Its calculated uptake is at least tenfold faster on bare Si by all 4 methods. Its binding on bare Si has these doubts. Scissions were searched for within a row of dimers. One across the trough between two rows is given only if a pose fell that way, and its top might be lower, as one molecule's was by 0.25 eV. Its reaction on bare Si has these doubts. Another proposed path, which might be lower, came to nothing in DFT. ", "r²SCAN+rVV10": 2.0, "rev-vdW-DF2": 3.3, "optB88-vdW": 2.7, "HSE06-D3(BJ)": 2.9}, {"member": "amorphous Si₃N₄ with 4.3 NH₂ and 4.3 NH per nm²", "note": "By r²SCAN+rVV10, on bare Si the precursor is taken up by reacting (SiCl₄ → SiCl₃* + Cl* (one of its paths)), at about 10^0 s⁻¹. On bare Si that reaction may have an easier way than the one that is given, so the rate may be too low. On bare Si a reaction whose path wasn't found could be faster. On Si₃N₄ the precursor is taken up by reacting (N–H* + SiCl₄ → N–SiCl₃* + HCl), at about 10^1 s⁻¹. On Si₃N₄ that reaction may have an easier way than the one that is given, so the rate may be too low. Its calculated uptake is within tenfold on the two by all 4 methods. It's over 1 s⁻¹ on both by all 4 methods. Its binding on bare Si has these doubts. Scissions were searched for within a row of dimers. One across the trough between two rows is given only if a pose fell that way, and its top might be lower, as one molecule's was by 0.25 eV. Its reaction on bare Si has these doubts. Another proposed path, which might be lower, came to nothing in DFT. Its binding on Si₃N₄ has these doubts. One of the face's protons moved to, or well towards, another atom under the bound molecule. The binding includes that, and no barrier to it was searched for. Its reaction on Si₃N₄ has these doubts. Its path starts from a form in which the molecule has made a five-fold adduct. The one way there that DFT traced has a saddle above the rest of its path, at about -0.22 eV in r²SCAN+rVV10. The bound molecule lies behind that too, so it counts in the rate from the gas, but not in the barrier from there. Another way might be lower. At its path's end the HCl has given its proton to another atom, so its desorption energy includes its forming again.", "r²SCAN+rVV10": -0.8, "rev-vdW-DF2": 0.0, "optB88-vdW": -0.5, "HSE06-D3(BJ)": -0.5}, {"member": "dried amorphous SiO₂, with strained, exposed Si and 1.4 free OH per nm²", "note": "By r²SCAN+rVV10, on bare Si the precursor is taken up by reacting (SiCl₄ → SiCl₃* + Cl* (one of its paths)), at about 10^0 s⁻¹. On bare Si that reaction may have an easier way than the one that is given, so the rate may be too low. On bare Si a reaction whose path wasn't found could be faster. On dried SiO₂ the precursor is taken up by reacting (SiCl₄ → SiCl₃* + Cl*, opening one of the face's Si–O bonds), at about 10^-2 s⁻¹. On dried SiO₂ that reaction may have an easier way than the one that is given, so the rate may be too low. Its calculated uptake is at least tenfold faster on bare Si by all 4 methods. Its binding on bare Si has these doubts. Scissions were searched for within a row of dimers. One across the trough between two rows is given only if a pose fell that way, and its top might be lower, as one molecule's was by 0.25 eV. Its reaction on bare Si has these doubts. Another proposed path, which might be lower, came to nothing in DFT. Its reaction on dried SiO₂ has these doubts. ", "r²SCAN+rVV10": 2.2, "rev-vdW-DF2": 3.5, "optB88-vdW": 3.3, "HSE06-D3(BJ)": 3.7}, {"member": "methylated amorphous SiO₂ (a model of SiOCH), with 2.8 Si–CH₃ and 1.4 OH per nm²", "note": "By r²SCAN+rVV10, on bare Si the precursor is taken up by reacting (SiCl₄ → SiCl₃* + Cl* (one of its paths)), at about 10^0 s⁻¹. On bare Si that reaction may have an easier way than the one that is given, so the rate may be too low. On bare Si a reaction whose path wasn't found could be faster. On SiOCH the precursor is taken up by reacting (O–H* + SiCl₄ → O–SiCl₃* + HCl), at about 10^-6 s⁻¹. Its calculated uptake is at least tenfold faster on bare Si by all 4 methods. Its binding on bare Si has these doubts. Scissions were searched for within a row of dimers. One across the trough between two rows is given only if a pose fell that way, and its top might be lower, as one molecule's was by 0.25 eV. Its reaction on bare Si has these doubts. Another proposed path, which might be lower, came to nothing in DFT. ", "r²SCAN+rVV10": 6.5, "rev-vdW-DF2": 7.2, "optB88-vdW": 6.8, "HSE06-D3(BJ)": 7.6}], "agreement": {"margin": 1.0, "all methods": {"on_each_member's_sign": {"agree": 5, "disagree": 0, "too_close_to_tell": 2}, "on_each_pair's_order": {"agree": 16, "disagree": 0, "too_close_to_tell": 5}}, "rev-vdW-DF2 against r²SCAN+rVV10": {"on_each_member's_sign": {"agree": 5, "disagree": 0, "too_close_to_tell": 2}, "on_each_pair's_order": {"agree": 17, "disagree": 0, "too_close_to_tell": 4}, "mean_difference": 1.33, "mean_absolute_difference_as_percent_of_the_mean_size": 40.6, "mean_absolute_difference_in_changes_between_members_as_percent_of_their_mean_size": 12.4}, "optB88-vdW against r²SCAN+rVV10": {"on_each_member's_sign": {"agree": 6, "disagree": 0, "too_close_to_tell": 1}, "on_each_pair's_order": {"agree": 17, "disagree": 0, "too_close_to_tell": 4}, "mean_difference": 0.829, "mean_absolute_difference_as_percent_of_the_mean_size": 25.3, "mean_absolute_difference_in_changes_between_members_as_percent_of_their_mean_size": 11.4}, "HSE06-D3(BJ) against r²SCAN+rVV10": {"on_each_member's_sign": {"agree": 6, "disagree": 0, "too_close_to_tell": 1}, "on_each_pair's_order": {"agree": 17, "disagree": 0, "too_close_to_tell": 4}, "mean_difference": 1.19, "mean_absolute_difference_as_percent_of_the_mean_size": 36.2, "mean_absolute_difference_in_changes_between_members_as_percent_of_their_mean_size": 13.5}}}, {"quantity": "the precursor's binding energy on the first clean surface less that on the second, in eV, which is negative where the first binds it more strongly", "methods_and_checks": ["Plane-wave PAW DFT, on periodic slabs. Learned potentials quenched any glass and proposed the poses and paths, and r²SCAN+rVV10 refined the lowest, so it gives the structures, bond lengths and charges. The other functionals' energies are single points on those structures, with hybrids only where the slab has a gap. A lower pose or path may exist, and only a few sorts of first reaction were searched. This method's transition states missed our check against measurements: r²SCAN+rVV10 put 18 of 19, mostly of small molecules on silicon and metals, lower against the gas than experiments do, and was off by 0.38 eV on average (76% of their mean size, or 3.7 decades in a rate at 250 °C), and rev-vdW-DF2 by 0.30 eV (59%). A second check judged r²SCAN+rVV10's mean errors by pass marks that we fixed beforehand. Its measurements are mostly of small molecules, and its desorptions mostly of weakly bound ones, near 200 K. The 55 free-energy barriers to desorption from metals were 22% off, mostly too high, which passes, but is no better than guessing one value for all (rev-vdW-DF2 was 30% off, mostly too low, and misses). Without Au and Ag r²SCAN+rVV10's error is 32%, which would miss. The 31 on bare oxides and graphite were 18% off, which passes (rev-vdW-DF2 was 29% off, and misses). The 20 prefactors of desorption were 1.5 decades off, mostly too high, which only just passes, but is no better than guessing one value for all. The 16 free-energy barriers to a first reaction on metals were 26% off, mostly too low, which misses (rev-vdW-DF2 was 26% off, mostly too low, and misses). The 14 free-energy barriers to a layer's decomposition on metals were 51% off, mostly too high, which misses, and is no better than guessing one value for all (rev-vdW-DF2 was 50% off, and misses). The worst was four times too high, in a perfect layer that left its fragments no free site, and 3 more layers gave no value. The 10 chances that a precursor reacts at a collision were 4.2 decades off, too high in 8, which misses, and is no better than guessing one value for all (rev-vdW-DF2 was 4.0 decades off, too high in 8, and misses). About half of those references are our estimates from the dose that saturates a face, whereas the calculation is for its best site. The 12 chances that H₂ or CH₄ reacts at a collision with a metal were 1.6 decades off, too high in 12, which passes (rev-vdW-DF2 was 1.0 decades off, too high in 10, and passes). The 43 full layers' densities were 27% off, which misses. On metals the outcome was right for 42 of 43 molecules that react on heating, and 18 of 27 that leave whole, which misses. Another 5 of its slowest cases hadn't ended. No rate was checked for a precursor of Mo, Ru or Hf, on a native oxide, or for any precursor on a layer. These are calculated steps on ideal slabs, and no forecast of whether or where a film grows, even where the methods agree. A rule that we built on such steps called 22 of 50 published cases of selective deposition rightly (44%), where always saying “no selectivity” gets 25."], "members": [{"member": "amorphous Al₂O₃ with 7.2 OH per nm²", "note": "Its binding on bare Si has these doubts. Scissions were searched for within a row of dimers. One across the trough between two rows is given only if a pose fell that way, and its top might be lower, as one molecule's was by 0.25 eV. Its binding on Al₂O₃ has these doubts. One of the face's protons moved to, or well towards, another atom under the bound molecule. The binding includes that, and no barrier to it was searched for.", "r²SCAN+rVV10": 0.5, "rev-vdW-DF2": 0.26, "optB88-vdW": 0.33, "HSE06-D3(BJ)": 0.44}, {"member": "amorphous HfO₂ with 6.7 OH per nm²", "note": "Its binding on bare Si has these doubts. Scissions were searched for within a row of dimers. One across the trough between two rows is given only if a pose fell that way, and its top might be lower, as one molecule's was by 0.25 eV.", "r²SCAN+rVV10": 1.06, "rev-vdW-DF2": 0.73, "optB88-vdW": 0.76, "HSE06-D3(BJ)": 1.03}, {"member": "amorphous SiO₂ with 4.1 OH per nm²", "note": "Its binding on bare Si has these doubts. Scissions were searched for within a row of dimers. One across the trough between two rows is given only if a pose fell that way, and its top might be lower, as one molecule's was by 0.25 eV.", "r²SCAN+rVV10": 0.17, "rev-vdW-DF2": 0.12, "optB88-vdW": 0.24, "HSE06-D3(BJ)": 0.13}, {"member": "amorphous Si₂N₂O with 1.7 NH₂, 3.4 OH and 3.4 NH per nm²", "note": "Its binding on bare Si has these doubts. Scissions were searched for within a row of dimers. One across the trough between two rows is given only if a pose fell that way, and its top might be lower, as one molecule's was by 0.25 eV.", "r²SCAN+rVV10": 0.03, "rev-vdW-DF2": -0.04, "optB88-vdW": 0.01, "HSE06-D3(BJ)": -0.07}, {"member": "amorphous Si₃N₄ with 4.3 NH₂ and 4.3 NH per nm²", "note": "Its binding on bare Si has these doubts. Scissions were searched for within a row of dimers. One across the trough between two rows is given only if a pose fell that way, and its top might be lower, as one molecule's was by 0.25 eV. Its binding on Si₃N₄ has these doubts. One of the face's protons moved to, or well towards, another atom under the bound molecule. The binding includes that, and no barrier to it was searched for.", "r²SCAN+rVV10": 0.65, "rev-vdW-DF2": 0.59, "optB88-vdW": 0.61, "HSE06-D3(BJ)": 0.71}, {"member": "dried amorphous SiO₂, with strained, exposed Si and 1.4 free OH per nm²", "note": "Its binding on bare Si has these doubts. Scissions were searched for within a row of dimers. One across the trough between two rows is given only if a pose fell that way, and its top might be lower, as one molecule's was by 0.25 eV.", "r²SCAN+rVV10": 0.15, "rev-vdW-DF2": 0.06, "optB88-vdW": 0.19, "HSE06-D3(BJ)": 0.09}, {"member": "methylated amorphous SiO₂ (a model of SiOCH), with 2.8 Si–CH₃ and 1.4 OH per nm²", "note": "Its binding on bare Si has these doubts. Scissions were searched for within a row of dimers. One across the trough between two rows is given only if a pose fell that way, and its top might be lower, as one molecule's was by 0.25 eV.", "r²SCAN+rVV10": 0.05, "rev-vdW-DF2": 0.0, "optB88-vdW": 0.08, "HSE06-D3(BJ)": -0.02}], "agreement": {"margin": 0.05, "all methods": {"on_each_member's_sign": {"agree": 5, "disagree": 0, "too_close_to_tell": 2}, "on_each_pair's_order": {"agree": 19, "disagree": 0, "too_close_to_tell": 2}}, "rev-vdW-DF2 against r²SCAN+rVV10": {"on_each_member's_sign": {"agree": 5, "disagree": 0, "too_close_to_tell": 2}, "on_each_pair's_order": {"agree": 19, "disagree": 0, "too_close_to_tell": 2}, "mean_difference": -0.127, "mean_absolute_difference_as_percent_of_the_mean_size": 34.1, "mean_absolute_difference_in_changes_between_members_as_percent_of_their_mean_size": 26.9}, "optB88-vdW against r²SCAN+rVV10": {"on_each_member's_sign": {"agree": 5, "disagree": 0, "too_close_to_tell": 2}, "on_each_pair's_order": {"agree": 19, "disagree": 0, "too_close_to_tell": 2}, "mean_difference": -0.0557, "mean_absolute_difference_as_percent_of_the_mean_size": 25.7, "mean_absolute_difference_in_changes_between_members_as_percent_of_their_mean_size": 34.5}, "HSE06-D3(BJ) against r²SCAN+rVV10": {"on_each_member's_sign": {"agree": 5, "disagree": 0, "too_close_to_tell": 2}, "on_each_pair's_order": {"agree": 19, "disagree": 0, "too_close_to_tell": 2}, "mean_difference": -0.0429, "mean_absolute_difference_as_percent_of_the_mean_size": 16.1, "mean_absolute_difference_in_changes_between_members_as_percent_of_their_mean_size": 12.5}}}]}